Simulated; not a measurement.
{"formula": "MgGa2Al", "space_group": "Pnma", "property": "optical response and colour of a metal", "method": {"name": "r²SCAN", "program": "dft", "known_error": "In our tests on 21 metals, its reflectance near 633 nm missed the measured one by 4 percentage points in the median, but by 19 to 28 in copper, TiN and AuAl₂, and in an earlier test by 38 in VN."}, "notes": ["The spectrum is that of independent particles, without local fields or spin–orbit coupling. The free electrons' damping isn't calculated, but taken as 0.1 eV. The transitions between bands are smeared by 0.1 eV, and their lifetimes, which would smooth peaks and dips, are left out.", "A reflectance is a flat surface's at normal incidence, and the colour is that of its mirror reflection in daylight. They and ε are means over polarisations. The film is free-standing and has that mean ε, and the sunlight is AM1.5G. The sphere is far smaller than the wavelength, and a value for a range is a mean over photon energy.", "The lowest plasmon is taken as the first energy at which ε₁ rises through zero with an ε₂ under 2, or under 5 if that zero is sharp. The strongest peak of energy loss can lie far higher. Over 8 eV ε₁ often grazes zero, so the plasmon can be many eV wide, and another zero could have counted. Its energy hasn't been tested against measurement."], "structure": {"cell": {"a": 7.153, "b": 4.04, "c": 9.988}, "sites": [["Mg", "4c", 0.2548, 0.25, 0.1908], ["Ga", "4c", 0.0413, 0.25, 0.8342], ["Ga", "4c", 0.2976, 0.25, 0.4775], ["Al", "4c", 0.4319, 0.25, 0.9142]], "relaxed_in": "r²SCAN", "starting_structure": "a calculated one from the Alexandria database"}, "values": {"unscreened_plasma_energy_of_free_electrons_eV": 5.37, "least_unscreened_plasma_energy_over_polarisations_eV": 3.59, "polarisation_of_plasmon_and_onset": "along b", "lowest_plasmon_eV": 14.07, "interband_onset_eV": null, "reflectance_percent": {"450 nm": 81, "550 nm": 78, "633 nm": 76, "650 nm": 76}, "permittivity_at_633_nm": {"ε1": -26, "ε2": 40}, "interband_ε2": {"0.5 eV": 125, "0.75 eV": 107, "1 eV": 95, "1.25 eV": 81, "1.5 eV": 61, "2 eV": 39, "3 eV": 14, "5 eV": 2.6}, "plasmonic_quality_−ε1/ε2_at_633_nm": 0.65, "colour_CIELAB": {"L*": 91, "a*": -1, "b*": -2, "C*": 2}, "sunlight_absorbed_by_an_opaque_piece_percent": 22, "daylight_through_a_10_nm_film_percent": 8, "width_of_hyperbolic_range_eV": 0.0, "absorption_of_a_small_sphere_in_water_um2_per_um3": {"400 to 700 nm": 5.3, "700 to 1350 nm": 2.0}, "mean_interband_ε2_from_800_to_2500_nm": 92}, "ground_state": {"method": "r²SCAN", "program": "dft", "energy_above_hull_meV_per_atom": 52, "magnetic_order": "none"}, "notes_on_the_results": {"notes": ["The free electrons' plasma energy is 5.37 eV (5.6 along a, 6.5 along b and 3.6 along c). The plasmon is given for light polarised along b, where the crystal conducts best. With the transitions between bands, the lowest plasmon lies at 14.07 eV, where that polarisation's ε₁ rises through zero and ε₂, with the free electrons' part, is 0.08.", "For light polarised along b, the ε₂ of the transitions between bands is already over 1 at 0.3 eV, the lowest energy that is looked at, so no onset is given. A clear window, in which it stays under 1 just above the plasmon, is looked for only where the plasmon lies under 5 eV.", "At 633 nm, by axis, ε is −44 + 30i along a, −2.8 + 39i along b and −32 + 51i along c. Depending on the polarisation, it reflects 85% along a, 65% along b and 78% along c, a contrast of 20 points.", "The absorption of a small sphere of it in water has no strong, clear peak between 0.5 and 5 eV, but rises to 46 μm² per μm³ by 5 eV. The sphere's plasmon needs ε₁ near −3.5 and a small ε₂.", "From 0.32 eV to 1.22 eV, ε₁ is negative for one polarisation and positive for another. But to count as hyperbolic it has to be larger in size than ε₂ in both, and no such range is 0.05 eV wide. Within that stretch it comes nearest at 0.52 eV, where ε is −37 + 207i along a, −131 + 117i along b and 51 + 106i along c."]}, "run_times": {"this_property": ["r²SCAN single point with independent-particle optics (16 atoms, 216 k-points, 108-point k-mesh for the optics, 166 bands, k·p interpolation between the k-points): 3.2 min on 4 vCPUs (AMD EPYC)."]}}